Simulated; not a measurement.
{"formula": "C9H8N2O2S", "space_group": "P2_1", "property": "refractive index and optical absorption", "method": {"name": "r²SCAN+rVV10 by independent particles, moved to HSE06's gap, without excitons, local fields, phonons or spin–orbit coupling", "program": "dft", "known_error": "In our tests on three crystals of molecules or rare-gas atoms the refractive index was 6 to 9% too high, partly because their relaxed cells are denser than the measured ones."}, "notes": ["The onsets rest on HSE06's gap, which is too narrow in such crystals, and leave out excitons, which lower a real edge and so take back much of that error, or reverse it. In our two tests, that gap lay 0.3 and 0.4 eV above the measured edge of absorption.", "Coordinates of k are in the reciprocal axes of the conventional cell.", "The remaining notes are on the crystal's structure and ground state.", "In a crystal of molecules, the gap in r²SCAN+rVV10 was typically 35 to 45% narrower than by G₀W₀ in our tests."], "structure": {"cell": {"a": 9.129, "b": 4.834, "c": 10.002, "beta": 91.36}, "sites": [["C", "2a", 0.0792, 0.0268, 0.2026], ["C", "2a", 0.0877, 0.22, 0.1007], ["C", "2a", 0.1992, 0.8565, 0.2316], ["C", "2a", 0.2145, 0.2439, 0.0265], ["C", "2a", 0.2511, 0.308, 0.4716], ["C", "2a", 0.2704, 0.9816, 0.6227], ["C", "2a", 0.3016, 0.5, 0.3673], ["C", "2a", 0.3269, 0.8779, 0.159], ["C", "2a", 0.3329, 0.072, 0.0561], ["H", "2a", -0.0192, 1.0067, 0.2605], ["H", "2a", -0.0062, 0.3511, 0.0783], ["H", "2a", 0.041, 0.9971, 0.6462], ["H", "2a", 0.2205, 0.3951, 0.9467], ["H", "2a", 0.3365, 0.3812, 0.2803], ["H", "2a", 0.3958, 0.6187, 0.4055], ["H", "2a", 0.4209, 0.7477, 0.1813], ["H", "2a", 0.4322, 0.087, -0.0008], ["O", "2a", 0.1812, 0.6747, 0.3352], ["O", "2a", 0.3491, 0.1348, 0.5321], ["N", "2a", 0.12, 0.2784, 0.5126], ["N", "2a", 0.1337, 0.0776, 0.6083], ["S", "2a", 0.3424, 0.7423, 0.7211]], "relaxed_in": "r²SCAN+rVV10", "starting_structure": "a measured one from the Crystallography Open Database"}, "values": {"refractive_index_at_long_wavelengths": 1.8, "electronic_permittivity": 3.25, "refractive_index_at_589_nm": 1.85, "refractive_index_at_589_nm_by_polarisation": {"at 20° from c": 1.82, "along b": 1.84, "at 19° from a": 1.89}, "birefringence_at_long_wavelengths": 0.064, "birefringence_at_589_nm": 0.061, "abbe_number": 23, "onset_of_direct_absorption_at_1_per_μm_eV": 4.59, "onset_above_band_gap_eV": 0.06, "onset_of_direct_absorption_at_10_per_μm_eV": 4.67, "direct_absorption_at_589_nm_per_μm": 0, "efficiency_of_an_ideal_solar_cell_0.5_μm_thick_by_direct_absorption_percent": 0.0}, "ground_state": {"method": "r²SCAN+rVV10", "program": "dft", "energy_above_hull_meV_per_atom": 295, "magnetic_order": "none"}, "notes_on_the_results": {"notes": ["Every transition is moved up by 0.82 eV, which makes the least direct gap 4.59 eV, as in HSE06. The band gap in HSE06 is 4.53 eV, and without phonons nothing is absorbed between the two.", "The transition across r²SCAN+rVV10's least direct gap, at a point near k = (0.17, 0.36, −0.5), is weak: its Kane energy 2|p|²/m is 0.13 eV, as a mean over polarisations. The first transition at that point whose mean Kane energy is 1 eV or more lies 0.40 eV higher. But absorption is strong just above that gap, so the transition across the least direct gap doesn't describe the edge.", "The polarisations' onsets lie close together: their spread, from where one reaches 1 per μm to where all do, is 0.01 eV.", "Up to 12 eV, the mean ε₂, smoothed by 0.1 eV, has peaks of 4.4 at 5.1 eV, 4.0 at 5.8 eV, 2.4 at 6.9 eV and 2.0 at 8.9 eV.", "The remaining notes are on the crystal's structure and ground state.", "Its volume ends 6% smaller than in the measured structure from which it began. The calculation leaves out thermal and zero-point expansion."]}, "run_times": {"this_property": ["HSE06 single point with band energies (44 atoms, 12 k-points, bands at 9 k-points): 43 s on 16 vCPUs (AMD EPYC).", "r²SCAN+rVV10 single point with independent-particle optics (44 atoms, 40 k-points, 20-point k-mesh for the optics, 179 bands, k·p interpolation between the k-points): 28 s on 16 vCPUs (AMD EPYC).", "r²SCAN+rVV10 single point with independent-particle optics (44 atoms, 40 k-points, 1 k-point for the optics, 67 empty bands): 25 s on 16 vCPUs (AMD EPYC).", "Together these used 26 vCPU-minutes."]}}